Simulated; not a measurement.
{"formula": "CeB12H12", "space_group": "P31c", "property": "refractive index and optical absorption", "method": {"name": "r²SCAN by independent particles, moved to HSE06's gap, without excitons, local fields, phonons or spin–orbit coupling", "program": "dft", "known_error": "We have no test on magnets, and in our tests on 54 other crystals with direct gaps over 1.2 eV, it missed the refractive index measured below the gap by 3% on average."}, "notes": ["Spin–orbit coupling, which is left out, splits a partly filled f shell, and may change the gap and this spectrum markedly.", "The onsets share the error of HSE06's gap. We have no test on such magnets, and in our tests on 44 magnetic insulators of 3d metals HSE06 missed the measured gap by 0.7 eV on average.", "Coordinates of k are in the reciprocal axes of the conventional cell.", "The remaining notes are on the crystal's structure and ground state.", "r²SCAN leaves the 4f electron of trivalent Ce at the Fermi level, which can make an insulator a metal. A partly filled 4f shell has several states in r²SCAN, and a calculation can end in one that is up to 0.1 eV per atom above the lowest.", "Beside the open 4f shell of trivalent Ce, Eu or Yb, the gap in r²SCAN usually opens at the 4f levels, and was 4 to 8 times too narrow in our tests on five oxides.", "r²SCAN can choose the wrong magnetic order, or give one to a crystal that really has none."], "caution": "Some of these results are doubtful; see the notes after them.", "structure": {"cell": {"a": 7.023, "c": 11.398}, "sites": [["Ce", "2b", "1/3", "2/3", -0.0029], ["B", "6c", 0.0716, 0.4713, 0.3422], ["B", "6c", 0.136, 0.7323, 0.3982], ["B", "6c", 0.1718, 0.5445, 0.487], ["B", "6c", 0.2127, 0.7083, 0.2528], ["H", "6c", -0.0024, 0.7786, 0.4205], ["H", "6c", 0.0613, 0.458, 0.5721], ["H", "6c", 0.1134, 0.447, 0.8174], ["H", "6c", 0.1261, 0.7395, 0.1697]], "relaxed_in": "r²SCAN", "starting_structure": "a guess, made by putting other elements into another crystal's structure, and relaxing or resizing it with learned potentials"}, "values": {"refractive_index_at_long_wavelengths": 2.32, "electronic_permittivity": 5.4, "refractive_index_at_589_nm": 1.49, "refractive_index_at_589_nm_by_polarisation": {"across c": 1.46, "along c": 1.55}, "birefringence_at_long_wavelengths": 0.124, "birefringence_at_589_nm": 0.145, "abbe_number": null, "onset_of_direct_absorption_at_1_per_μm_eV": 1.11, "onset_above_band_gap_eV": 0.02, "onset_of_direct_absorption_at_10_per_μm_eV": 1.15, "direct_absorption_at_589_nm_per_μm": 6.1, "efficiency_of_an_ideal_solar_cell_0.5_μm_thick_by_direct_absorption_percent": 31.9}, "ground_state": {"method": "r²SCAN", "program": "dft", "energy_above_hull_meV_per_atom": 0, "magnetic_order": "ferromagnetic", "kind_of_order_is_decided_in_this_method": false}, "notes_on_the_results": {"notes": ["Every transition is moved up by 0.92 eV, which makes the least direct gap 1.11 eV, as in HSE06. That is also its band gap, to within 0.02 eV.", "The transition across r²SCAN's least direct gap, at a point near k = (0.16, 0.07, 0.1), is forbidden or nearly so: its Kane energy 2|p|²/m is under 0.01 eV. No transition at that point up to 3.0 eV higher has a mean Kane energy of 1 eV. But absorption is strong just above that gap, so the transition across the least direct gap doesn't describe the edge.", "Up to 8 eV, the mean ε₂, smoothed by 0.1 eV, has peaks of 8.3 at 1.3 eV, 0.42 at 2.8 eV and 7.2 at 7.7 eV.", "Light of 589 nm lies above the direct gap, so the index there is the real part of a complex one, which we haven't tested and which can change fast with the wavelength. The mean index rises by 0.1131 from 656 to 486 nm, for an Abbe number of 4.4, which doesn't count, since the crystal absorbs at or near those wavelengths.", "Sunlight (AM1.5G) offers 44.3 mA/cm² above the band gap of 1.09 eV, of which a film 500 nm thick on a mirror, with no reflection at its front, absorbs 43.2. With only the radiative loss of a perfect absorber with that gap, a film's efficiency would be 31.9%. That is as uncertain as the absorption near the edge.", "The shift exceeds the gap that it corrects, so the strength of the absorption near the edge is uncertain. Where that absorption is strong, the index is uncertain too, even at long wavelengths. In a magnet one shift for all transitions is crude, and those within an ion's own shell, which colour many such crystals, are missing. Its magnetic order, with its orbitals, has less symmetry than the given structure, and so adds to any difference between polarisations. Domains, or warmth, would average that part out. r²SCAN misplaces the f levels of Ce, so the transitions from or to them are unreliable.", "The order of its spins splits polarisations that the given structure makes alike, so the spread of the onsets is unsure, and the birefringence may owe something to that order.", "The remaining notes are on the crystal's structure and ground state.", "The magnetic order is undecided, since an order that lay near or below parallel spins in rougher runs has no final run on this structure.", "A distortion to a lower symmetry shifts atoms by up to 0.04 Å, which is averaged out in the structure that is given."]}, "run_times": {"this_property": ["HSE06 single point with band energies (50 atoms, 18 k-points, bands at 12 k-points, spin-polarised): 89 min on 16 vCPUs (Intel Xeon).", "r²SCAN single point with independent-particle optics, with its SCF unconverged, 2 runs (50 atoms, 96 k-points, 143 empty bands, spin-polarised): 6.8 to 15 min each on 16 vCPUs (AMD EPYC).", "r²SCAN single point with independent-particle optics (50 atoms, 96 k-points, 143 empty bands, k·p interpolation between the k-points, spin-polarised): 35 min on 32 vCPUs (Intel Xeon).", "r²SCAN single point with independent-particle optics (50 atoms, 96 k-points, 1 k-point for the optics, 80 empty bands, spin-polarised): 11 min on 16 vCPUs (AMD EPYC).", "Together these used 51 vCPU-hours."]}}